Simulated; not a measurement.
{"formula": "Ti2Pt3Zn2", "space_group": "R-3m", "property": "plasma frequency and Fermi velocity", "method": {"name": "r²SCAN", "program": "The DFT code and BoltzTraP2 26.3.1", "known_error": "In our tests on 28 metals, its plasma frequencies missed the measured ones by 13% in the median and were mostly too high, most of all in the magnets Fe and FeSn, at 1.7 and 2.6 times the measured."}, "notes": ["BoltzTraP2 interpolated the bands from 512 irreducible k-points. The sums over the Fermi surface are at 300 K, without spin–orbit coupling. The plasma frequency is Drude's, unscreened. All electrons are taken to have one mean free path λ, which isn't calculated. Correlations that make electrons heavier are left out."], "values": {"plasma_frequency_eV": 2.74, "rms_fermi_velocity_1e5_m_per_s": 3.1, "resistivity_times_mean_free_path_1e-16_ohm_m2": 22.2, "lowest_plasma_frequency_eV": 2.27, "highest_plasma_frequency_eV": 2.95, "resistivity_times_mean_free_path_along_best_axis_1e-16_ohm_m2": 19.9, "resistivity_times_mean_free_path_along_worst_axis_1e-16_ohm_m2": 28.7}, "structure": {"cell": {"a": 4.419, "c": 19.995}, "sites": [["Ti", "6c", 0, 0, 0.3888], ["Pt", "3a", 0, 0, 0], ["Pt", "6c", 0, 0, 0.2579], ["Zn", "6c", 0, 0, 0.1308]], "relaxed_in": "r²SCAN", "starting_structure": "a calculated one from the Alexandria database"}, "ground_state": {"method": "r²SCAN", "program": "dft", "energy_above_hull_meV_per_atom": 88, "magnetic_order": "none"}, "notes_on_the_results": {"notes": ["The plasma frequency is 2.95 eV in the ab plane and 2.27 along c, with a root mean square of 2.74. On their own k-mesh, these sums have 0.48 states per eV and atom at the Fermi level.", "The resistivity times λ is 19.9 × 10⁻¹⁶ Ω m² in the ab plane and 28.7 along c, with a harmonic mean of 22.2."]}, "run_times": {"this_property": ["r²SCAN single point with band energies, 2 runs (7 atoms, 392 k-points): 15 s (bands at 98 k-points) and 21 s (bands at 213 k-points) on 4 vCPUs (Intel Xeon).", "r²SCAN single point with band energies, 3 runs (7 atoms, 392 k-points): from 9 s (bands at 320 k-points) to 11 s (bands at 512 k-points) on 16 vCPUs (AMD EPYC), summing to 30 s.", "BoltzTraP2, band interpolation and Boltzmann transport, 3 runs (7 atoms, 4 bands): from 3 s (98 irreducible k-points) to 5 s (512 irreducible k-points) on 4 vCPUs (AMD EPYC), summing to 11 s.", "Together these used 11 vCPU-minutes."]}}